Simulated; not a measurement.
{"material": "amorphous Sr₀.₇Ti₀.₃O₁.₃ on Si", "family": "amorphous insulators on silicon, germanium and other cubic channels", "design": {"channel": "Si", "host": "Sr", "guest": "Ti", "share": 0.3, "nitrogen": 0}, "what": "one cell of amorphous Sr₀.₇Ti₀.₃O₁.₃", "formula": "Sr31Ti13O57", "method": "Quenched from the melt with the learned potential PET-MAD, which also gave the vibrations, and relaxed with its cell in r²SCAN (our DFT code). The gap with vibrations is from one snapshot, so its difference from the gap at rest is noisy. A gap is at Γ. It passes over one filled level for every 20 anions, and up to as many empty ones that are spread over fewer than ten atoms. The optical permittivity is from r²SCAN in VASP.", "check_against_measurements": {"summary": "This method failed its check, against internal photoemission from one group on 12 channels and photoemission from seven groups on silicon. Between channels, a change in the insulator's conduction edge over the channel's valence edge was 0.68 eV off (root mean square), where 0.5 was allowed and predicting no change gives 0.70. A change of insulator was 0.69 eV off for electrons, against 0.64, and 0.87 for holes, against 0.92. Without silica, both were about twice as far off as predicting no change. Against internal photoemission, the conduction edges of insulators other than silica lay 0.5 eV too low on silicon, on average, and 0.5 eV too high on germanium. Barriers for holes were 0.7 eV too high on average, and Al₂O₃'s and HfO₂'s on silicon 0.9 to 2.3 eV too high. Nine of the alloy channels weren't compared, SiGe among them. The channel's gap, which the barrier for electrons subtracts, is unchecked, as are the density, the permittivity and the bonds.", "properties": {}}, "caveats": ["By our own rule, a cell is partly crystallised if its cations' strongest Bragg peak is over half a perfect crystal's. Glassy ones have 0.15 to 0.4 of it, and some lie between.", "The hybrid's gaps of these glasses can miss those of real films by about 2 eV either way. Silica's is 9.9 eV against a measured 8.9 (Afanas'ev and Stesmans, 2000)."], "quench_ps": 13.8, "partly_crystallised": false, "density_g_cm3": 3.93, "optical_permittivity_zz": 3.177, "gap_ev": {"r2scan": 3.66, "hse06": 4.618, "dielectric_dependent_pbe0": 5.909, "dielectric_dependent_pbe0_with_vibrations": 5.681}, "cations": {"Sr": {"anions_around": 5.871, "median_bond_angstrom": 2.537}, "Ti": {"anions_around": 4.154, "median_bond_angstrom": 1.823}}, "largest_force_left_ev_angstrom": 0.043, "structure_from_learned_potential": {"lattice_angstrom": [[12.152, 0.0, 0.0], [0.0, 12.152, 0.0], [0.0, 0.0, 12.152]], "sites_fractional": [["Sr", 0.5027, 0.2496, 0.7687], ["Sr", 0.791, 0.6276, 0.3893], ["Sr", 0.8074, 0.3115, 0.2462], ["O", 0.168, 0.6911, 0.8074], ["Sr", 0.151, 0.1582, 0.4336], ["O", 0.5951, 0.4202, 0.7455], ["O", 0.813, 0.2533, 0.61], ["Sr", 0.0419, 0.5457, 0.8619], ["O", 0.5183, 0.9269, 0.3541], ["Ti", 0.4106, 0.1846, 0.5293], ["O", 0.7256, 0.9932, 0.7736], ["Sr", 0.1099, 0.2788, 0.1276], ["Ti", 0.2149, 0.3313, 0.8847], ["O", 0.1948, 0.5821, 0.4119], ["O", 0.9429, 0.8548, 0.8683], ["Sr", 0.0748, 0.7559, 0.3402], ["O", 0.1571, 0.9584, 0.3585], ["Sr", 0.2558, 0.3773, 0.6269], ["Sr", 0.6959, 0.7893, 0.7224], ["Sr", 0.1474, 0.7546, 0.0191], ["Ti", 0.2934, 0.6131, 0.2994], ["Ti", 0.5005, 0.5413, 0.7372], ["O", 0.5135, 0.6426, 0.0798], ["O", 0.8297, 0.011, 0.9725], ["O", 0.1681, 0.0893, 0.15], ["O", 0.4139, 0.3295, 0.4962], ["O", 0.1814, 0.1975, 0.945], ["Ti", 0.6543, 0.8823, 0.3953], ["Sr", 0.3523, 0.7865, 0.8085], ["O", 0.3167, 0.9149, 0.1599], ["Ti", 0.811, 0.1472, 0.0352], ["Sr", 0.2187, 0.6619, 0.6018], ["Sr", 0.3692, 0.315, 0.2978], ["O", 0.8147, 0.2611, 0.945], ["Ti", 0.5814, 0.7178, 0.9646], ["O", 0.3785, 0.5039, 0.2372], ["Sr", 0.341, 0.9121, 0.449], ["Sr", 0.4836, 0.799, 0.2021], ["O", 0.5367, 0.8274, 0.8634], ["Sr", 0.8365, 0.7844, 0.0239], ["O", 0.3763, 0.7213, 0.3634], ["O", 0.1189, 0.3743, 0.7798], ["Sr", 0.115, 0.8797, 0.7351], ["O", 0.35, 0.3599, 0.8241], ["O", 0.8889, 0.8318, 0.4059], ["O", 0.6384, 0.8277, 0.0576], ["O", 0.711, 0.666, 0.9135], ["Sr", 0.5181, 0.6686, 0.4968], ["Sr", 0.056, 0.0306, 0.9821], ["O", 0.9696, 0.6283, 0.036], ["O", 0.5057, 0.1503, 0.9381], ["O", 0.5991, 0.6298, 0.6724], ["Ti", 0.9142, 0.8038, 0.5513], ["Ti", 0.924, 0.5435, 0.1537], ["Sr", 0.9133, 0.0089, 0.2978], ["O", 0.4341, 0.1923, 0.1465], ["O", 0.1779, 0.3028, 0.3114], ["Sr", 0.728, 0.0604, 0.5824], ["Sr", 0.9386, 0.2786, 0.7757], ["O", 0.9761, 0.0775, 0.7993], ["O", 0.0577, 0.8856, 0.1523], ["O", 0.916, 0.1573, 0.1386], ["O", 0.1942, 0.428, 0.9955], ["O", 0.8903, 0.917, 0.6516], ["O", 0.5514, 0.162, 0.5835], ["O", 0.5544, 0.3767, 0.0351], ["O", 0.8539, 0.4015, 0.4283], ["Sr", 0.5849, 0.5068, 0.2279], ["O", 0.386, 0.5487, 0.6396], ["Sr", 0.7292, 0.4581, 0.9389], ["Sr", 0.6202, 0.3489, 0.4864], ["O", 0.9555, 0.6115, 0.2816], ["Sr", 0.5603, 0.1095, 0.2934], ["O", 0.3706, 0.1189, 0.4017], ["Sr", 0.7657, 0.5052, 0.6517], ["O", 0.2962, 0.1807, 0.6211], ["O", 0.777, 0.5094, 0.1524], ["O", 0.934, 0.1726, 0.4037], ["Sr", 0.6223, 0.9856, 0.9401], ["O", 0.9784, 0.4097, 0.1824], ["O", 0.6094, 0.3045, 0.2972], ["Sr", 0.0597, 0.4461, 0.3683], ["O", 0.6449, 0.8613, 0.5414], ["O", 0.833, 0.6838, 0.5868], ["O", 0.8721, 0.4648, 0.8021], ["O", 0.0575, 0.7711, 0.5534], ["Ti", 0.1829, 0.9573, 0.2089], ["O", 0.2137, 0.6788, 0.1953], ["O", 0.727, 0.0151, 0.3682], ["Sr", 0.3877, 0.4998, 0.0149], ["O", 0.0509, 0.3185, 0.5445], ["O", 0.6523, 0.7511, 0.3224], ["Sr", 0.3236, 0.066, 0.013], ["O", 0.6268, 0.5291, 0.4281], ["O", 0.672, 0.1497, 0.1056], ["O", 0.4661, 0.6111, 0.8663], ["Ti", 0.5446, 0.2313, 0.0593], ["O", 0.2143, 0.9197, 0.9137], ["Ti", 0.9122, 0.2835, 0.5015], ["Ti", 0.8748, 0.9729, 0.8041], ["O", 0.2985, 0.8348, 0.6259]]}, "structure_after_r2scan": {"lattice_angstrom": [[11.943, -0.072, 0.282], [-0.072, 12.375, 0.096], [0.282, 0.096, 12.158]], "sites_fractional": [["Sr", 0.5275, 0.254, 0.7661], ["Sr", 0.7889, 0.6452, 0.3919], ["Sr", 0.8003, 0.3199, 0.2284], ["O", 0.1667, 0.6925, 0.8068], ["Sr", 0.1448, 0.1518, 0.4505], ["O", 0.5998, 0.4322, 0.757], ["O", 0.7953, 0.2646, 0.6194], ["Sr", 0.0498, 0.5412, 0.8697], ["O", 0.5122, 0.9282, 0.3492], ["Ti", 0.4064, 0.1806, 0.5325], ["O", 0.7252, 0.996, 0.7702], ["Sr", 0.113, 0.2732, 0.1293], ["Ti", 0.2221, 0.3274, 0.8808], ["O", 0.1894, 0.5749, 0.4138], ["O", 0.9462, 0.8685, 0.8699], ["Sr", 0.0782, 0.7524, 0.3346], ["O", 0.1539, 0.961, 0.3559], ["Sr", 0.2571, 0.3753, 0.6238], ["Sr", 0.6947, 0.7952, 0.7184], ["Sr", 0.1552, 0.7582, 0.0214], ["Ti", 0.2941, 0.6081, 0.3023], ["Ti", 0.4968, 0.5434, 0.7437], ["O", 0.5165, 0.6436, 0.0845], ["O", 0.8284, 0.0225, 0.9669], ["O", 0.1627, 0.0848, 0.1395], ["O", 0.4149, 0.3233, 0.4976], ["O", 0.1834, 0.1954, 0.9405], ["Ti", 0.6475, 0.8859, 0.3924], ["Sr", 0.3564, 0.785, 0.8033], ["O", 0.3156, 0.9134, 0.1523], ["Ti", 0.8102, 0.1503, 0.0386], ["Sr", 0.217, 0.6573, 0.6025], ["Sr", 0.3686, 0.3096, 0.3009], ["O", 0.8168, 0.2691, 0.9559], ["Ti", 0.5822, 0.7211, 0.965], ["O", 0.3792, 0.498, 0.2452], ["Sr", 0.334, 0.9119, 0.4472], ["Sr", 0.4823, 0.8007, 0.2016], ["O", 0.5373, 0.8287, 0.8659], ["Sr", 0.8392, 0.7825, 0.0206], ["O", 0.3741, 0.7164, 0.3647], ["O", 0.1227, 0.3752, 0.7833], ["Sr", 0.1171, 0.873, 0.7352], ["O", 0.3566, 0.3467, 0.806], ["O", 0.8952, 0.8331, 0.4059], ["O", 0.6405, 0.8281, 0.0543], ["O", 0.7139, 0.6713, 0.9087], ["Sr", 0.5127, 0.6696, 0.5028], ["Sr", 0.0564, 0.0311, 0.9726], ["O", 0.9783, 0.635, 0.0383], ["O", 0.5104, 0.1542, 0.9355], ["O", 0.5953, 0.6356, 0.6758], ["Ti", 0.9215, 0.807, 0.5501], ["Ti", 0.9289, 0.5465, 0.1543], ["Sr", 0.919, 0.0107, 0.3026], ["O", 0.4266, 0.1909, 0.145], ["O", 0.1703, 0.2913, 0.3161], ["Sr", 0.7333, 0.0601, 0.5753], ["Sr", 0.9387, 0.2855, 0.7736], ["O", 0.9767, 0.0855, 0.7882], ["O", 0.059, 0.8803, 0.1559], ["O", 0.9111, 0.1581, 0.1446], ["O", 0.2047, 0.4196, 0.9943], ["O", 0.8939, 0.9144, 0.6517], ["O", 0.548, 0.1578, 0.5854], ["O", 0.5517, 0.3768, 0.0372], ["O", 0.8499, 0.3707, 0.4108], ["Sr", 0.5857, 0.5122, 0.2346], ["O", 0.3857, 0.5476, 0.6434], ["Sr", 0.7274, 0.4655, 0.9418], ["Sr", 0.6238, 0.3502, 0.4818], ["O", 0.9554, 0.6074, 0.2848], ["Sr", 0.5594, 0.1116, 0.2924], ["O", 0.3739, 0.1185, 0.4041], ["Sr", 0.7676, 0.5122, 0.6587], ["O", 0.2767, 0.1747, 0.6117], ["O", 0.7794, 0.5133, 0.148], ["O", 0.9267, 0.1389, 0.4501], ["Sr", 0.6216, 0.9876, 0.9406], ["O", 0.984, 0.4141, 0.1735], ["O", 0.6026, 0.309, 0.2944], ["Sr", 0.0547, 0.4387, 0.3668], ["O", 0.6381, 0.8617, 0.5388], ["O", 0.8365, 0.6882, 0.5865], ["O", 0.8769, 0.4698, 0.8044], ["O", 0.0668, 0.775, 0.5478], ["Ti", 0.1811, 0.9588, 0.2055], ["O", 0.2226, 0.6697, 0.1919], ["O", 0.7247, 0.0147, 0.3635], ["Sr", 0.3867, 0.5033, 0.0302], ["O", 0.0379, 0.3202, 0.5484], ["O", 0.6521, 0.7585, 0.3188], ["Sr", 0.3247, 0.0656, 0.0024], ["O", 0.6303, 0.5329, 0.431], ["O", 0.6654, 0.1488, 0.1062], ["O", 0.4591, 0.613, 0.8719], ["Ti", 0.5416, 0.2325, 0.0574], ["O", 0.2173, 0.9196, 0.9071], ["Ti", 0.9024, 0.272, 0.5079], ["Ti", 0.8759, 0.9804, 0.8005], ["O", 0.3073, 0.8245, 0.6213]]}, "run_times": ["r²SCAN and HSE06 on the channel's crystal in our DFT code (8 atoms): 26 s on 16 vCPUs (Intel Xeon).", "melt, quench and vibrations of the glass with PET-MAD, 6 runs (101 atoms): 1,499 to 1,997 s each on 4 vCPUs (AMD EPYC).", "r²SCAN relaxation of the glass in our DFT code, 6 runs (101 atoms): 167 to 757 s each on 16 vCPUs (AMD EPYC, Intel Xeon).", "levels of the glass in our DFT code, once with HSE06 and twice with dielectric-dependent PBE0, 6 runs (101 atoms): 287 to 1,269 s each on 16 vCPUs (AMD EPYC, Intel Xeon).", "melt and quench of the insulator on the channel with PET-MAD, 10 runs (219 atoms): 467 to 1,057 s each on 16 vCPUs (AMD EPYC, Intel Xeon).", "r²SCAN relaxation of the stack in our DFT code, 10 runs (219 atoms): 184 to 561 s each on 16 vCPUs (AMD EPYC, Intel Xeon)."]}